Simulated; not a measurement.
{"formula": "FeNiB2", "space_group": "Amm2", "property": "a calculation that gave no result", "of": {"calculation": "magnetocrystalline anisotropy", "settings": {"functional": "r2SCAN", "self-consistent": false}}, "method": {"name": "magnetocrystalline anisotropy, for the crystal as relaxed in r²SCAN", "program": "dft"}, "notes": ["The remaining notes are on the crystal's structure and ground state.", "r²SCAN can give a metal moments that are too large, or that the real one lacks, and can choose the wrong order."], "caution": "The crystal's structure or ground state is in some doubt; see the notes after the results.", "structure": {"cell": {"a": 2.964, "b": 2.92, "c": 7.361}, "sites": [["Fe", "2a", 0, 0, 0], ["Ni", "2b", 0.5, 0, 0.2866], ["B", "2a", 0, 0, 0.7138], ["B", "2b", 0.5, 0, 0.5736]], "relaxed_in": "r²SCAN", "starting_structure": "a calculated one from the Open Quantum Materials Database"}, "ground_state": {"method": "r²SCAN", "program": "dft", "energy_above_hull_meV_per_atom": 0, "magnetic_order": "antiferromagnetic"}, "notes_on_the_results": {"notes": ["The anisotropy is not settled, since the spins' response to spin–orbit coupling comes out unstable. An unstable response may be the method's fault, or the calculated collinear order may be no minimum.", "The remaining notes are on the crystal's structure and ground state.", "In its magnetic order, a distortion shifts atoms by up to 0.01 Å, which is averaged out in the structure that is given."]}, "run_times": {"this_calculation": ["r²SCAN single point with force-theorem magnetic anisotropy, stopped by an error, 3 runs (16 atoms, 384 k-points, spin-polarised): 62 s to 2.2 min each on 16 vCPUs (AMD EPYC), summing to 5.2 min."]}}